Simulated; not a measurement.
{"formula": "YRh2", "space_group": "Fd-3m", "property": "phonon-limited electrical resistivity", "method": {"name": "Harmonic phonons and their coupling to the electrons by linear response in r²SCAN, without spin–orbit coupling, and then the Boltzmann equation, whose result our own script scales to the converged plasma energy", "program": "dft", "known_error": "In our tests it gave 0.35 to 1.6 times the measured resistivities of 37 compounds, and typically 0.85 times."}, "notes": ["The mesh of phonons stands for a supercell 13 Å wide. The electrons' smearing of 0.4 eV, with which the phonons were calculated, can hide a weak charge-density wave. For the sums over the Fermi surface, the phonons and their coupling were interpolated onto a much denser mesh.", "The wire is a square one along an edge of the cubic cell, whose walls scatter every electron diffusely. Wires in other directions may differ: in our two tests on cubic metals, they gave up to 7% more in NiAl, and about twice as much in ReO₃.", "In our tests on 20 superconductors, λ in r²SCAN was typically 1.5 times the value inferred from experiment."], "caution": "Some of these results are doubtful; see the notes after them.", "values": {"resistivity_300K_microohm_cm": 25, "resistivity_rise_300K_percent_per_K": 0.36, "resistivity_77K_microohm_cm": 4.2, "resistivity_of_8nm_wire_along_best_of_three_axes_300K_microohm_cm": 45, "current_weighted_mean_free_path_300K_nm": 6.7, "drude_lifetime_300K_fs": 14, "electronic_thermal_conductivity_by_wiedemann_franz_300K_W_per_m_K": 30, "plasma_energy_eV": 3.7, "root_mean_square_fermi_speed_1e6_m_per_s": 0.45, "states_of_both_spins_at_fermi_level_per_eV_per_atom": 0.47, "electron_phonon_coupling_lambda": 0.29, "transport_electron_phonon_coupling": 0.3, "phonon_energy_below_which_half_of_the_transport_coupling_lies_meV": 16, "phonon_energy_below_which_half_of_the_resistivity_at_77K_lies_meV": 14}, "structure": {"origin_choice": 2, "cell": {"a": 7.499}, "sites": [["Y", "8a", 0.125, 0.125, 0.125], ["Rh", "16d", 0.5, 0.5, 0.5]], "relaxed_in": "r²SCAN", "starting_structure": "a measured one from the Crystallography Open Database"}, "ground_state": {"method": "r²SCAN", "program": "dft", "energy_above_hull_meV_per_atom": 0, "magnetic_order": "none"}, "notes_on_the_results": {"notes": ["In μΩ cm, the resistivity is 1207 times the transport coupling, λ_tr, over the square of the plasma energy in eV, times 0.97 for how fully 300 K excites the phonons, and times 0.98 for the rest: the current favours the states that scatter least, and the bands change within kT of the Fermi level. The rise with temperature and the value at 77 K are by Ziman's formula, which at 77 K lay 10 to 80% above the full Boltzmann equation in our tests.", "The mean free path isn't scaled to the converged plasma energy, and its convergence with the mesh for the Fermi surface wasn't checked. With an eighth of the points on the mesh for the Fermi surface, the resistivity comes out 2% lower, and the wire's differs by 11%. The full mesh's density of states is within 3% of the converged one. The phonons' own mesh wasn't refined. At q = (0.5, 0.5, 0.5) in the reciprocal axes of the cell that is given, where a distortion would double the primitive cell, the phonons are merely interpolated, so an instability there could be missed."]}, "run_times": {"this_property": ["r²SCAN single point, 2 runs (6 atoms): 5 s (5×5×5 k-mesh) and 9 s (1,024 k-points) on 4 vCPUs (AMD EPYC).", "r²SCAN relaxation (6 atoms, 7×7×7 k-mesh, 2 steps): 7 s on 4 vCPUs (AMD EPYC).", "r²SCAN DFPT electron–phonon coupling with its ground state, Boltzmann resistivity and Eliashberg equations (6 atoms, 432 k-points, 16-point q-mesh, 8,192-point fine k- and q-mesh): 53 min on 16 vCPUs (AMD EPYC).", "Together these used 14 vCPU-hours."]}}